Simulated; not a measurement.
{"formula": "Ag2PTeSe4", "space_group": "P1", "property": "electric field gradients and quadrupole couplings", "method": {"name": "r²SCAN+rVV10", "program": "dft", "known_error": "In our tests on 74 crystals, 83 quadrupole couplings of various elements lay typically 10% from the measured ones, and within 25% four times in five, though small ones can be far off."}, "notes": ["The gradients are for atoms at rest. Vzz is the tensor's principal value of largest size. A site's number counts its element's sites in the structure's order.", "Spin–orbit coupling is left out, which can move the gradients at and beside Te. In our tests it moved some heavy elements' by next to nothing, and Bi's in Bi₂Se₃ by over half."], "caution": "Some of these results are doubtful; see the notes after them.", "values": {"sites": {"Ag1": {"Vzz_1e21_V_per_m2": -6.83, "asymmetry": 0.47, "Vzz_axis": "at 12° to its shortest bond (to Se)"}, "Ag2": {"Vzz_1e21_V_per_m2": 6.28, "asymmetry": 0.71, "Vzz_axis": "at 84° to its shortest bond (to Se)"}, "P": {"Vzz_1e21_V_per_m2": -8.38, "asymmetry": 0.35}, "Te": {"Vzz_1e21_V_per_m2": -52.5, "asymmetry": 0.33}, "Se1": {"Vzz_1e21_V_per_m2": 37.8, "asymmetry": 0.49}, "Se2": {"Vzz_1e21_V_per_m2": 29.8, "asymmetry": 0.38}, "Se3": {"Vzz_1e21_V_per_m2": -39.2, "asymmetry": 0.48}, "Se4": {"Vzz_1e21_V_per_m2": 31.7, "asymmetry": 0.64}}}, "structure": {"cell": {"a": 4.751, "b": 6.444, "c": 6.711, "alpha": 83.46, "beta": 76.73, "gamma": 87.86}, "sites": [["Ag", "1a", 0, 0, 0], ["Ag", "1a", 0.2279, 0.7405, 0.6055], ["P", "1a", 0.6682, 0.2363, 0.5718], ["Te", "1a", 0.592, 0.5301, 0.0796], ["Se", "1a", 0.0987, 0.6678, 0.2399], ["Se", "1a", 0.2414, 0.3359, 0.7672], ["Se", "1a", 0.5291, 0.1593, 0.2733], ["Se", "1a", 0.6868, 0.8951, 0.7006]], "relaxed_in": "r²SCAN+rVV10", "starting_structure": "a calculated one from the Alexandria database"}, "ground_state": {"method": "r²SCAN+rVV10", "program": "dft", "energy_above_hull_meV_per_atom": 108, "magnetic_order": "none"}, "notes_on_the_results": {"notes": ["By Löwdin's projections, Ag1's d orbitals hold 9.89 electrons, and dxy + dx²−y² − (dxz + dyz)/2 − dz² is +0.04, with z along the axis of Vzz; Ag2's d orbitals hold 9.89 electrons, and dxy + dx²−y² − (dxz + dyz)/2 − dz² is −0.01, with z along the axis of Vzz. These counts move charge from anions to cations, so they compare only between sites with like neighbours, and to about 0.03 electron. A positive imbalance makes Vzz more positive, but uneven p orbitals, which aren't counted, often outweigh it.", "At P, Te, Se1, Se2, Se3 and Se4, a coarser mesh of k-points may change the gradient by up to a quarter, or by 0.04 × 10²¹ V/m² where it is small.", "The remaining notes are on the crystal's structure and ground state.", "The crystal's relaxation moved far from the starting structure."]}, "run_times": {"this_property": ["r²SCAN+rVV10 single point with electric field gradients, 2 runs (8 atoms): 65 s (1,056 k-points) and 70 s (2,040 k-points) on 16 vCPUs (AMD EPYC).", "r²SCAN+rVV10 single point (8 atoms, 480 k-points): 33 s on 16 vCPUs (Intel Xeon).", "Together these used 45 vCPU-minutes."]}}